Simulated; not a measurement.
{"material": "amorphous Ge₃₃Te₄₇Se₂₀", "nominal_atomic_percent": {"Ge": 33.0, "Se": 20.0, "Te": 47.0}, "how_its_cells_were_made": "A learned potential (a NEP) cooled 6 melts of about 100 atoms (starting temperature 1200 K) at 0.7 K/ps, under 0.3 GPa, and another, PET-MAD, annealed them. VASP, in r²SCAN+rVV10 without spin, then relaxed each glass's atoms and volume at 0 K. The melts were cooled under a load, which was chosen to bring six trial glasses near their measured densities. So fast a quench leaves more disorder than a real glass has, and the composition may really crystallise or unmix.", "cell": "Number 5 of 6. One cell's values scatter about the glass's.", "atoms_in_the_cell": {"Ge": 33, "Se": 20, "Te": 47}, "structure": {"method": "A learned potential's quench, last relaxed in r²SCAN+rVV10 by our DFT code.", "cubic_cell_side_angstrom": 14.943, "positions_angstrom": {"Ge": [[9.34, 7.47, 9.32], [1.95, 1.04, 10.86], [7.03, 7.98, 6.05], [9.68, 1.66, 4.15], [4.18, 9.2, 1.58], [12.82, 12.96, 11.82], [0.04, 2.44, 3.48], [8.44, 9.81, 14.67], [12.73, 6.71, 10.8], [4.34, 7.55, 8.82], [12.09, 9.94, 0.0], [7.33, 7.09, 1.83], [0.71, 6.88, 8.21], [14.82, 13.56, 3.22], [6.17, 13.33, 6.66], [7.63, 0.91, 11.32], [14.43, 6.18, 4.67], [1.28, 9.22, 2.99], [8.09, 3.75, 2.69], [3.78, 5.46, 5.91], [8.94, 5.03, 10.25], [13.26, 7.69, 2.04], [3.95, 2.46, 3.56], [4.62, 2.58, 13.08], [6.46, 11.24, 14.28], [13.87, 13.27, 0.06], [9.81, 13.14, 5.29], [2.21, 4.29, 11.71], [8.94, 4.66, 6.31], [6.19, 0.92, 0.79], [6.51, 14.55, 4.57], [14.43, 13.33, 9.97], [6.52, 8.54, 11.41]], "Se": [[4.03, 2.95, 5.85], [12.25, 6.98, 4.07], [11.24, 0.13, 5.12], [10.26, 11.38, 14.35], [10.52, 3.86, 4.52], [3.98, 2.42, 10.71], [3.73, 4.67, 13.63], [9.97, 0.64, 11.82], [5.52, 11.16, 5.85], [7.58, 9.16, 9.34], [7.43, 1.73, 5.08], [5.49, 7.63, 0.39], [2.01, 3.09, 2.32], [13.03, 14.74, 13.36], [3.58, 8.69, 3.78], [5.05, 6.73, 11.06], [2.74, 5.56, 8.4], [0.21, 0.42, 4.75], [0.54, 7.88, 6.03], [13.29, 10.09, 2.1]], "Te": [[7.21, 2.08, 9.02], [0.95, 1.86, 8.64], [8.84, 9.17, 2.19], [1.2, 13.97, 1.02], [12.38, 13.42, 2.18], [1.87, 13.37, 11.04], [8.05, 12.81, 3.41], [13.48, 0.78, 9.37], [0.01, 7.31, 12.09], [1.93, 9.42, 0.34], [2.48, 13.27, 6.7], [6.36, 13.59, 11.24], [11.46, 11.18, 5.04], [3.87, 0.45, 14.23], [8.46, 7.83, 12.99], [7.71, 13.43, 13.75], [10.96, 5.21, 12.03], [14.49, 11.86, 7.81], [5.16, 11.63, 1.5], [13.35, 3.22, 12.29], [8.59, 13.17, 7.63], [4.31, 14.81, 3.17], [14.51, 3.83, 5.68], [3.46, 10.78, 7.31], [0.96, 2.09, 13.03], [6.63, 6.1, 4.11], [9.69, 7.34, 6.64], [0.8, 8.85, 9.94], [4.63, 14.34, 8.43], [0.61, 6.39, 2.3], [7.23, 2.6, 13.33], [5.46, 3.5, 1.7], [12.03, 7.34, 14.71], [10.57, 13.4, 10.56], [13.99, 11.06, 13.42], [9.63, 1.33, 8.09], [0.94, 11.65, 4.59], [8.7, 5.28, 0.6], [4.97, 10.44, 12.32], [10.63, 4.0, 8.37], [11.35, 8.87, 10.45], [6.03, 5.88, 7.5], [13.55, 5.43, 8.64], [13.85, 4.37, 14.8], [9.41, 1.48, 1.59], [12.97, 2.56, 1.79], [11.95, 10.59, 7.71]]}}, "density": {"method": "The volume that VASP's r²SCAN+rVV10 gave after the learned potential's quench.", "known_error": "It was about 4% under the measured density in 32 chalcogenide glasses and films.", "g_per_cm3": 4.96}, "thermal_conductivity": {"method": "Calculated by the harmonic theory of Allen and Feldman, in r²SCAN+rVV10 without spin, by our plane-wave PAW DFT code. That relaxed the cell's atoms again at its volume, to 0.003 eV/Å, and found its force constants by perturbation theory, at 300 eV and Γ. They were interpolated to 4×4×4 wavevectors. The long-ranged forces of the Born charges are left out in this cell, where the filled and empty levels at that k-point, which may be a defect's, lie within 0.5 eV, and the levels there are smeared by 0.05 eV. A mode's diffusivity sums its couplings to the others by the heat flux, and we gave that sum's delta function a Gaussian's standard deviation of 0.32 meV, which is four spacings of the lower half of the modes. The modes have Bose–Einstein statistics, and the structure is frozen at every temperature. Anharmonicity, the long free paths of sound waves, any electrons' heat and a film's interfaces are left out.", "known_error": "It usually reads low, and it failed its check on changes. For about 35 chalcogenide glasses and films at room temperature, it gave a median of about 0.75 of the measured value, and 0.6 to 1.15 for eight in ten. Most bulk selenides read about 0.7, as did Ge₂Sb₂Te₅, the best-measured film, while one laboratory's films and two Te-rich glasses mostly read high. It followed the changes among bulk Ge–Ga–Se glasses, but among like tellurides it did worse than assuming none. Other temperatures are unchecked, and many such glasses soften or crystallise below 600 K.", "at_300_k_w_per_m_k": 0.125, "along_x_y_and_z_at_300_k_w_per_m_k": [0.131, 0.115, 0.129], "by_temperature_w_per_m_k": {"100 K": 0.118, "150 K": 0.122, "200 K": 0.124, "250 K": 0.125, "300 K": 0.125, "400 K": 0.126, "500 K": 0.126, "600 K": 0.126}}, "run_times": ["r²SCAN+rVV10 relaxation, perturbation theory and Allen–Feldman sums in our DFT code (100 atoms): 2,780 s on 16 vCPUs (AMD EPYC)."]}